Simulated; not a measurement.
{"formula": "MoP2", "space_group": "Cmc2_1", "property": "orbital make-up of the electronic states", "method": {"name": "r²SCAN, with Löwdin's projections of the states", "program": "our DFT code", "known_error": "In our tests on 61 crystals, our DFT code and VASP agreed within 0.05 eV on a centre and 1 point on a share nine times in ten, but another choice of orbitals often changes a share by 10 to 60% of itself, and typically moves a centre by 0.1 eV, or by 0.3 for an early metal's d and 0.7 for a metal's p."}, "notes": ["Our DFT code projects the states on free atoms' orbitals, made orthogonal by Löwdin's method, and our own script averages over energy, so counts and shares are approximate.", "A shell's centre is the mean energy of the middle 80% of its filled states, over all its element's atoms, and its marks are the means around their 10% and 90% points. Its count includes its share of the bonds, so a formally empty shell has one too.", "Energies are from the Fermi level, and states are counted down to −17 eV. A shell may have gaps between its marks, so its centre is a mean and needn't be a level. Weight in a distant band can pull a mark far out, and the centre too.", "Densities of states are of both spins, and are converged to about 5%, except beside narrow peaks and in dips. Those at the Fermi level are averaged over about 0.1 eV, so beside a steep edge they take in its tail.", "The rest of the states lies in shells that aren't named, such as most elements' outer s, or in no orbital, as between the atoms. Most metals' empty p shells aren't projected on, so their neighbours' counts and shares take in part of that weight."], "caution": "The crystal's structure or ground state is in some doubt; see the notes after the results.", "structure": {"cell": {"a": 3.16, "b": 11.199, "c": 5.004}, "sites": [["Mo", "4a", 0, 0.0934, 0], ["P", "4a", 0, 0.2996, 0.1967], ["P", "4a", 0, 0.4312, 0.881]], "relaxed_in": "r²SCAN", "starting_structure": "a calculated one from the Materials Project"}, "values": {"filled_shells": {"Mo 4d": {"electrons_per_atom": 5.5, "centre_eV": -3.12, "lower_mark_eV": -7.8, "upper_mark_eV": -0.8}, "P 3p": {"electrons_per_atom": 3.4, "centre_eV": -4.48, "lower_mark_eV": -8.9, "upper_mark_eV": -1.9}}, "states_at_the_fermi_level_per_eV_per_atom": 0.17, "mean_states_per_eV_per_atom_in_ranges_from_the_fermi_level": {"−1.5 to 0 eV": 0.45, "−0.3 to 0 eV": 0.17, "0 to 0.3 eV": 0.12, "0 to 1.5 eV": 0.3}, "shares_at_the_fermi_level_percent": {"Mo 4d": 72, "P 3p": 20, "the rest": 8}, "states_at_the_fermi_level_per_eV_per_atom_of_its_element": {"Mo 4d": 0.37, "P 3p": 0.05}}, "ground_state": {"method": "r²SCAN", "program": "our DFT code", "energy_above_hull_meV_per_atom": 0, "magnetic_order": "none"}, "notes_on_the_results": {"notes": ["Within 1.5 eV of the Fermi level the density of states, per eV and atom and averaged over about 0.1 eV, is highest (0.69) at −1.00 eV. Within 1.5 eV of the Fermi level it is lowest (0.083) at +0.30 eV.", "The remaining notes are on the crystal's structure and ground state.", "Learned potentials relaxed some other structures of this formula and put them higher, and DFT didn't calculate them, so one may still be lower."]}, "run_times": {"this_property": ["Our DFT code, r²SCAN single point with density of states (6 atoms, 1,008 k-points, 6,292-point k-mesh for the density of states): 20 s on 16 vCPUs (AMD EPYC)."]}}